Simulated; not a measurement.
{"formula": "ZrRuAl", "space_group": "Pnma", "property": "Bader charges", "method": {"name": "r²SCAN, with Bader's analysis of the density", "program": "our DFT code", "known_error": "In our tests on over 100 crystals, our DFT code's and VASP's mean charges of an element differed by 0.01 e in the median, and by about 0.3 e at most, in perchlorates, where our DFT code's match a calculation with all the electrons."}, "notes": ["A Bader charge is not an oxidation state: in a salt it's usually smaller, and in an alloy it also counts how the atoms share the space.", "Our own script averages the atoms' charges, and gives any maximum of the density on a bond between two like atoms of a non-metal or metalloid to those atoms.", "Electrons between the atoms, as in an electride, count as an atom's unless the density has a maximum there."], "structure": {"cell": {"a": 6.315, "b": 4.215, "c": 7.689}, "sites": [["Zr", "4c", 0.033, 0.25, 0.1767], ["Ru", "4c", 0.2471, 0.25, 0.8749], ["Al", "4c", 0.1427, 0.25, 0.5545]], "relaxed_in": "r²SCAN", "starting_structure": "a calculated one from the Alexandria database"}, "values": {"mean_charges_e": {"Zr": 1.51, "Ru": -2.93, "Al": 1.41}, "mean_basin_volumes_Å3": {"Zr": 14.2, "Ru": 28.2, "Al": 8.7}}, "ground_state": {"method": "r²SCAN", "program": "our DFT code", "energy_above_hull_meV_per_atom": 79, "magnetic_order": "none"}, "run_times": {"this_property": ["Our DFT code, r²SCAN single point with Bader charges (12 atoms, 420 k-points): 48 s on 4 vCPUs (Intel Xeon)."]}}